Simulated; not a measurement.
{"material": "amorphous Ge₄₃Te₅₇", "family": "selector and phase-change alloys", "design": {"base": "Te", "second": "Ge", "second_percent": 43, "third": null, "third_percent": 0, "fourth": null, "fourth_percent": 0}, "nominal_atomic_percent": {"Ge": 43.0, "Te": 57.0}, "method": "One cell of this glass, which learned potentials quenched from the melt and DFT then relaxed. One cell's values scatter about the glass's. The melts were cooled under a load, which was chosen to bring six trial glasses near their measured densities. So fast a quench leaves more disorder than a real glass has, and the composition may really crystallise or unmix. VASP then calculated the cells in r²SCAN+rVV10 at one k-point, without spin. A cell counts as relaxed if no force is over 0.15 eV/Å. A learned potential proposes how the ions follow a strain or a field, and directions in which it slides are pinned. That can leave one cell's modulus a fifth too high. The moduli are Voigt's averages, an upper bound. Neighbours are counted within 0.4 Å of the sum of their covalent radii but not across four-membered rings, and their means are over the atoms. The mean bond length averages each kind of bond's median. The formation energy is from the elements' crystals and molecules, whose runs had their own cutoff and k-meshes, with no correction. The electrons' responses are plain r²SCAN's. The spectrum is of independent electrons on a finer mesh, with the empty bands raised by HSE06's shift. Tauc's line is fitted where α is 100,000 to 400,000 per cm. The index is at 1550 nm, from that spectrum alone. The index leaves out the defects' absorption, below the Tauc gap or under 0.25 eV in r²SCAN. A nearly gapless cell's index can be a fifth from the others'.", "check_against_measurements": {"summary": "Against measurements on chalcogenide films and glasses, this method's mean error, and its root-mean-square error in a change, were: density 3% low and 4% (32 cases, and 1 with no value); Young's modulus 14% low and 20% (32 cases); index 7% high and 11% (18 cases); dielectric constant κ 4% high and 24% (8 cases, and 2 with no value); Tauc gap 22% low and 29% (27 cases). Over amorphous materials of all sorts, they were 1% high and 2% for 50 bond lengths, and 1% high and 13% for 53 coordination numbers. Between like materials the Tauc gap did no better than predicting no change. There were too few cases to judge dielectric constant κ. No formation energy or thermal conductivity was compared.", "properties": {"density": {"bar": "met", "least_change_taken_as_resolved": "10%"}, "Young's modulus": {"bar": "missed, with an error in a change of 20%, against a bar of 13% and 44% for predicting no change", "least_change_taken_as_resolved": "22%"}, "refractive index": {"bar": "missed, with an error in a change of 11%, against a bar of 3.5% and 22% for predicting no change", "least_change_taken_as_resolved": "13%"}, "mean bond length": {"bar": "missed, with an error in a change of 2.7% among films, against a bar of 2% and 22% for predicting no change", "least_change_taken_as_resolved": "4%"}, "mean coordination number": {"bar": "missed, with an error in a change of 13% (15% among films), against a bar of 10% and 69% for predicting no change", "least_change_taken_as_resolved": "17%"}}, "failed": {"Tauc gap, between like materials": "an error in a change of 29%, against a bar of 9% and 24% for predicting no change"}}, "atoms_in_the_cell": {"Ge": 43, "Te": 57}, "density_g_per_cm3": 5.508, "youngs_modulus_gpa": 26.774, "mean_coordination": 2.82, "mean_bond_length_angstrom": 2.705, "formation_energy_ev_per_atom": 0.066, "bulk_modulus_gpa": 19.438, "shear_modulus_gpa": 10.537, "failures": [], "structure_from_the_learned_potential": {"cubic_cell_side_angstrom": 14.562, "positions_angstrom": {"Ge": [[1.213, 4.742, 3.007], [8.153, 7.335, 5.441], [9.547, 1.026, 14.344], [1.821, 10.46, 3.736], [2.659, 12.006, 13.883], [7.889, 10.036, 11.246], [13.88, 1.83, 2.297], [2.611, 14.2, 2.7], [13.003, 10.771, 5.307], [2.585, 6.749, 13.733], [7.948, 14.137, 11.35], [13.663, 6.428, 0.684], [13.583, 0.003, 4.017], [5.88, 1.632, 11.347], [11.143, 4.631, 8.528], [9.888, 4.174, 1.608], [2.007, 7.876, 7.325], [7.353, 1.754, 7.643], [0.1, 3.814, 7.635], [14.519, 9.981, 11.498], [10.291, 6.381, 13.252], [13.049, 11.304, 9.647], [9.921, 11.749, 0.183], [5.219, 9.384, 0.535], [4.541, 0.974, 3.667], [9.008, 14.407, 4.754], [7.795, 2.263, 2.609], [2.785, 14.355, 12.774], [8.009, 8.11, 8.642], [9.828, 8.228, 2.249], [8.696, 2.786, 11.118], [14.559, 6.775, 6.121], [5.762, 4.403, 4.912], [5.66, 5.756, 11.788], [9.871, 11.98, 4.295], [11.049, 8.76, 12.836], [2.552, 2.347, 10.078], [14.395, 6.607, 9.658], [10.401, 13.664, 11.339], [1.068, 8.267, 0.47], [2.338, 11.58, 8.034], [3.568, 4.261, 6.287], [13.834, 0.623, 10.191]], "Te": [[8.303, 9.774, 13.764], [9.295, 5.464, 11.017], [6.039, 8.346, 10.38], [0.364, 10.785, 14.394], [1.312, 2.423, 4.111], [14.28, 11.94, 7.27], [8.512, 6.466, 0.74], [14.228, 8.777, 4.199], [3.057, 8.536, 2.174], [1.329, 13.485, 4.879], [6.052, 3.486, 9.419], [13.302, 5.47, 3.195], [12.128, 0.708, 6.12], [4.041, 10.1, 12.78], [4.6, 0.83, 14.403], [12.501, 7.42, 7.881], [5.118, 6.675, 14.458], [2.78, 6.113, 4.521], [11.146, 1.479, 12.313], [5.048, 3.304, 2.589], [6.313, 6.724, 3.77], [4.26, 3.179, 12.903], [0.936, 1.692, 12.22], [11.949, 8.922, 0.929], [7.974, 3.085, 14.401], [8.247, 5.769, 7.532], [13.564, 7.509, 12.092], [7.95, 13.552, 13.976], [11.805, 12.054, 12.808], [12.424, 3.476, 6.086], [12.373, 12.255, 3.166], [0.583, 12.85, 10.505], [10.65, 10.458, 6.303], [5.3, 13.025, 6.515], [4.025, 6.284, 7.955], [1.443, 4.59, 0.364], [0.869, 1.275, 8.065], [10.523, 0.918, 2.134], [8.115, 3.137, 5.395], [2.922, 5.934, 11.274], [4.031, 12.306, 1.557], [0.762, 0.032, 0.932], [6.836, 14.258, 3.027], [6.633, 12.098, 10.395], [4.417, 1.095, 6.328], [11.408, 13.361, 9.015], [9.853, 2.037, 8.778], [13.411, 4.059, 10.077], [2.025, 9.34, 9.583], [7.968, 13.443, 7.086], [8.315, 10.321, 2.829], [3.267, 9.831, 5.954], [11.814, 4.462, 14.2], [7.415, 9.587, 6.567], [10.531, 7.017, 4.419], [10.021, 9.235, 9.944], [3.916, 14.511, 10.307]]}}, "structure_relaxed_by_dft": {"cubic_cell_side_angstrom": 14.634, "positions_angstrom": {"Ge": [[1.056, 4.781, 3.049], [8.1, 7.374, 5.491], [9.593, 0.831, 14.395], [1.779, 10.604, 3.521], [2.747, 12.194, 14.04], [7.839, 10.071, 11.325], [13.993, 1.876, 2.542], [2.674, 14.347, 2.766], [13.198, 10.763, 5.279], [2.689, 6.834, 13.764], [7.962, 14.076, 11.476], [13.761, 6.304, 0.477], [13.674, 14.525, 4.131], [5.913, 1.81, 11.062], [11.132, 4.461, 8.264], [10.421, 3.767, 1.544], [2.049, 8.13, 7.182], [7.162, 1.878, 7.792], [14.632, 3.674, 7.542], [13.977, 10.875, 11.998], [10.28, 6.312, 13.41], [13.734, 10.157, 9.322], [9.939, 11.519, 0.389], [5.295, 9.461, 0.469], [4.639, 1.01, 3.691], [9.344, 0.06, 4.808], [7.707, 2.574, 2.716], [2.853, 14.514, 12.894], [7.94, 8.271, 8.675], [9.917, 8.253, 2.361], [8.676, 2.734, 11.291], [0.054, 6.899, 6.17], [5.602, 4.483, 5.086], [5.62, 5.829, 11.679], [10.135, 12.199, 4.28], [11.042, 8.678, 12.875], [2.288, 2.289, 10.139], [14.481, 6.632, 9.82], [10.388, 13.488, 11.26], [1.087, 8.335, 0.454], [2.437, 11.701, 7.955], [3.342, 4.408, 6.483], [13.691, 0.201, 10.346]], "Te": [[8.294, 9.643, 13.828], [9.029, 5.448, 11.286], [5.926, 8.393, 10.422], [0.448, 11.03, 0.027], [1.364, 2.553, 4.318], [14.387, 11.958, 7.34], [8.725, 6.307, 0.995], [14.336, 8.713, 4.138], [3.13, 8.629, 2.107], [1.421, 13.564, 4.937], [5.565, 3.657, 9.165], [13.151, 5.396, 3.048], [12.113, 0.397, 6.285], [4.06, 10.303, 12.844], [4.829, 0.819, 14.432], [12.743, 7.946, 8.056], [5.264, 6.782, 14.391], [2.621, 6.213, 4.558], [10.999, 1.397, 12.227], [5.039, 3.398, 2.67], [6.233, 6.762, 3.83], [4.472, 3.124, 12.891], [0.928, 1.656, 12.461], [11.927, 9.006, 0.909], [8.13, 3.0, 14.548], [8.163, 5.885, 7.637], [13.701, 7.809, 12.217], [8.013, 13.378, 14.122], [11.896, 12.316, 13.099], [12.333, 3.258, 5.968], [12.652, 12.247, 3.087], [0.897, 12.815, 10.783], [10.826, 10.644, 6.291], [5.639, 13.072, 6.347], [4.056, 6.61, 7.864], [1.499, 4.604, 0.444], [0.597, 1.092, 8.216], [11.113, 0.875, 1.789], [7.989, 3.323, 5.642], [2.803, 5.93, 11.35], [4.074, 12.396, 1.68], [0.847, 0.224, 1.02], [6.978, 14.594, 2.963], [6.602, 12.121, 10.376], [4.511, 0.977, 6.353], [11.734, 13.138, 9.121], [9.836, 2.129, 8.843], [13.327, 4.151, 9.998], [1.819, 9.464, 9.472], [8.298, 13.531, 7.05], [8.474, 10.466, 2.911], [3.26, 10.058, 5.786], [11.991, 4.379, 13.967], [7.386, 9.658, 6.545], [10.539, 7.096, 4.606], [9.985, 9.272, 10.044], [3.811, 14.629, 10.358]]}}, "run_times": ["melt and quench on a learned NEP in LAMMPS, and an anneal on PET-MAD-S 1.6, 6 runs (100 atoms): 816 to 1,167 s each on 4 vCPUs (Intel Xeon).", "r²SCAN+rVV10 relaxation in VASP, 4 runs (100 atoms): 527 to 2,730 s each on 16 vCPUs (AMD EPYC, Intel Xeon).", "r²SCAN response to a field in VASP, with no result: 60 s on 16 vCPUs (Intel Xeon).", "r²SCAN+rVV10 elastic constants in VASP, 4 runs (100 atoms): 691 to 1,778 s each on 16 vCPUs (AMD EPYC, Intel Xeon).", "HSE06 levels in VASP, 3 runs (100 atoms): 201 to 229 s each on 16 vCPUs (AMD EPYC, Intel Xeon).", "r²SCAN optical spectrum in VASP, 3 runs (100 atoms): 415 to 904 s each on 16 vCPUs (AMD EPYC).", "r²SCAN response to a field in VASP, 2 runs (100 atoms): 3,128 to 3,292 s each on 16 vCPUs (AMD EPYC).", "r²SCAN+rVV10 force constants in VASP, 2 runs (100 atoms): 483 to 620 s each on 16 vCPUs (AMD EPYC)."]}